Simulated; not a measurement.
{"material": "amorphous Be₂Ta₂O₇ on GaN", "family": "amorphous insulators on GaN and silicon carbide", "design": {"channel": "GaN", "host": "Ta", "guest": "Be", "share": 0.5, "nitrogen": 0}, "what": "one periodic stack of amorphous Be₂Ta₂O₇ and GaN(0001), with two interfaces", "formula": "Be22Ga120Ta22H18N120O86", "method": "Quenched from the melt with the learned potential PET-MAD, and partly relaxed in r²SCAN with the channel's inner planes held. The barriers use this stack's line-up, HSE06 edges for the channel, and dielectric-dependent PBE0 edges for the vibrating glass. The channel is two mirrored halves, whose backs are capped with hydrogen and face each other across a gap.", "check_against_measurements": {"summary": "Barriers for holes were compared with 18 photoemission values from three groups, mostly of simple oxides on GaN. A change of insulator within one group's values was 0.63 eV off, against 1.03 eV for predicting no change, but among the metal oxides alone it was hardly better than predicting no change. Barriers for electrons failed the same check (1.6 eV off, no better than no change), and oxynitrides, the interface's own dipole and the other properties are unchecked.", "properties": {"barrier for holes": {"bar": "missed, with an error in a change of 0.63 eV, where 0.5 was allowed and predicting no change gives 1.03", "least_change_taken_as_resolved": "0.65 eV"}}, "failed": {"barrier for electrons": "an error in a change of 1.63 eV, against a bar of 0.50 and 1.60 for predicting no change"}}, "known_limit": "Against 12 measured cases on GaN and SiC, ten of this method's conduction edges were within about 0.8 eV, as often high as low. MgO's was about 3 eV too low, and that of an oxide of Al and Ti 1.5 eV too high. So a change in the barrier for electrons between insulators was no better than predicting none.", "caveats": ["By our own rule, a cell is partly crystallised if its cations' strongest Bragg peak is over half a perfect crystal's. Glassy ones have 0.15 to 0.4 of it, and some lie between.", "The hybrid's gaps of these glasses can miss those of real films by about 2 eV either way. Silica's is 9.9 eV against a measured 8.9 (Afanas'ev and Stesmans, 2000), and MgO's barriers on GaN are 2.3 eV for holes and 0.1 for electrons, against a measured 1.2 and 2.8 (Supardan and colleagues, 2019)."], "against_photoemission": "This very pair wasn't compared. In the check's Ta₂O₅ on GaN, the insulator's conduction edge over the channel's valence edge is 0.78 eV above one group's measured value, and the barrier for holes is 0.44 eV above one group's measured value. This design may miss by another amount.", "quench_ps": 13.8, "partly_crystallised": false, "strongest_bragg_peak_of_the_cations": 0.225, "barriers_ev": {"electrons": 1.704, "holes": 1.343}, "r2scan_gap_at_one_k_point_ev": 2.255, "largest_force_left_ev_angstrom": 0.091, "structure_from_learned_potential": {"lattice_angstrom": [[9.567, 5.524, 0.0], [-9.567, 5.524, 0.0], [0.0, 0.0, 45.898]], "sites_fractional": [["Ga", 0.9945, 0.4965, 0.6133], ["Ga", 0.1584, 0.8227, 0.6187], ["Ga", 0.9971, 0.0052, 0.6127], ["Ga", 0.17, 0.3331, 0.609], ["Ga", 0.328, 0.6623, 0.611], ["Ga", 0.3344, 0.1637, 0.6106], ["Ga", 0.5006, 0.5022, 0.6103], ["Ga", 0.6645, 0.8304, 0.6113], ["Ga", 0.509, 0.9981, 0.6129], ["Ga", 0.6643, 0.3326, 0.6074], ["Ga", 0.8252, 0.6596, 0.6115], ["Ga", 0.8323, 0.1728, 0.6106], ["N", 0.1603, 0.6645, 0.5992], ["N", 0.3317, 0.9897, 0.6009], ["N", 0.1665, 0.1626, 0.5967], ["N", 0.3333, 0.5003, 0.5956], ["N", 0.497, 0.8268, 0.5975], ["N", 0.4961, 0.3337, 0.5964], ["N", 0.6664, 0.6679, 0.5962], ["N", 0.8286, 0.0015, 0.5979], ["N", 0.6659, 0.1662, 0.5958], ["N", 0.8339, 0.5003, 0.5963], ["N", 0.9973, 0.8332, 0.6014], ["N", 0.0017, 0.3354, 0.5977], ["Ga", 0.1654, 0.6669, 0.556], ["Ga", 0.3326, 0.9967, 0.5566], ["Ga", 0.1666, 0.1658, 0.5546], ["Ga", 0.3338, 0.5006, 0.5541], ["Ga", 0.4997, 0.8322, 0.555], ["Ga", 0.4988, 0.3336, 0.5542], ["Ga", 0.6668, 0.667, 0.5544], ["Ga", 0.8327, 0.0, 0.5551], ["Ga", 0.6663, 0.1658, 0.5541], ["Ga", 0.8343, 0.5008, 0.5544], ["Ga", 0.0006, 0.8335, 0.5566], ["Ga", 0.0002, 0.3343, 0.5549], ["N", 0.0, 0.5, 0.5408], ["N", 0.1667, 0.8333, 0.5408], ["N", 0.0, 0.0, 0.5408], ["N", 0.1667, 0.3333, 0.5408], ["N", 0.3333, 0.6667, 0.5408], ["N", 0.3333, 0.1667, 0.5408], ["N", 0.5, 0.5, 0.5408], ["N", 0.6667, 0.8333, 0.5408], ["N", 0.5, 0.0, 0.5408], ["N", 0.6667, 0.3333, 0.5408], ["N", 0.8333, 0.6667, 0.5408], ["N", 0.8333, 0.1667, 0.5408], ["Ga", 0.0, 0.5, 0.4981], ["Ga", 0.1667, 0.8333, 0.4981], ["Ga", 0.0, 0.0, 0.4981], ["Ga", 0.1667, 0.3333, 0.4981], ["Ga", 0.3333, 0.6667, 0.4981], ["Ga", 0.3333, 0.1667, 0.4981], ["Ga", 0.5, 0.5, 0.4981], ["Ga", 0.6667, 0.8333, 0.4981], ["Ga", 0.5, 0.0, 0.4981], ["Ga", 0.6667, 0.3333, 0.4981], ["Ga", 0.8333, 0.6667, 0.4981], ["Ga", 0.8333, 0.1667, 0.4981], ["N", 0.1667, 0.6667, 0.4842], ["N", 0.3333, 1.0, 0.4842], ["N", 0.1667, 0.1667, 0.4842], ["N", 0.3333, 0.5, 0.4842], ["N", 0.5, 0.8333, 0.4842], ["N", 0.5, 0.3333, 0.4842], ["N", 0.6667, 0.6667, 0.4842], ["N", 0.8333, 1.0, 0.4842], ["N", 0.6667, 0.1667, 0.4842], ["N", 0.8333, 0.5, 0.4842], ["N", 0.0, 0.8333, 0.4842], ["N", 1.0, 0.3333, 0.4842], ["Ga", 0.1667, 0.6667, 0.4415], ["Ga", 0.3333, 1.0, 0.4415], ["Ga", 0.1667, 0.1667, 0.4415], ["Ga", 0.3333, 0.5, 0.4415], ["Ga", 0.5, 0.8333, 0.4415], ["Ga", 0.5, 0.3333, 0.4415], ["Ga", 0.6667, 0.6667, 0.4415], ["Ga", 0.8333, 1.0, 0.4415], ["Ga", 0.6667, 0.1667, 0.4415], ["Ga", 0.8333, 0.5, 0.4415], ["Ga", 0.0, 0.8333, 0.4415], ["Ga", 1.0, 0.3333, 0.4415], ["N", 0.0, 0.5, 0.4276], ["N", 0.1667, 0.8333, 0.4276], ["N", 0.0, 0.0, 0.4276], ["N", 0.1667, 0.3333, 0.4276], ["N", 0.3333, 0.6667, 0.4276], ["N", 0.3333, 0.1667, 0.4276], ["N", 0.5, 0.5, 0.4276], ["N", 0.6667, 0.8333, 0.4276], ["N", 0.5, 0.0, 0.4276], ["N", 0.6667, 0.3333, 0.4276], ["N", 0.8333, 0.6667, 0.4276], ["N", 0.8333, 0.1667, 0.4276], ["Ga", 0.0, 0.5, 0.385], ["Ga", 0.1667, 0.8333, 0.385], ["Ga", 0.0, 0.0, 0.385], ["Ga", 0.1667, 0.3333, 0.385], ["Ga", 0.3333, 0.6667, 0.385], ["Ga", 0.3333, 0.1667, 0.385], ["Ga", 0.5, 0.5, 0.385], ["Ga", 0.6667, 0.8333, 0.385], ["Ga", 0.5, 0.0, 0.385], ["Ga", 0.6667, 0.3333, 0.385], ["Ga", 0.8333, 0.6667, 0.385], ["Ga", 0.8333, 0.1667, 0.385], ["N", 0.1667, 0.6667, 0.371], ["N", 0.3333, 1.0, 0.371], ["N", 0.1667, 0.1667, 0.371], ["N", 0.3333, 0.5, 0.371], ["N", 0.5, 0.8333, 0.371], ["N", 0.5, 0.3333, 0.371], ["N", 0.6667, 0.6667, 0.371], ["N", 0.8333, 1.0, 0.371], ["N", 0.6667, 0.1667, 0.371], ["N", 0.8333, 0.5, 0.371], ["N", 0.0, 0.8333, 0.371], ["N", 1.0, 0.3333, 0.371], ["H", 0.3333, 1.0, 0.3488], ["H", 0.1667, 0.1667, 0.3488], ["H", 0.3333, 0.5, 0.3488], ["H", 0.5, 0.8333, 0.3488], ["H", 0.6667, 0.6667, 0.3488], ["H", 0.6667, 0.1667, 0.3488], ["H", 0.8333, 0.5, 0.3488], ["H", 0.0, 0.8333, 0.3488], ["H", 1.0, 0.3333, 0.3488], ["Ga", 0.9984, 0.5034, 0.9984], ["Ga", 0.1654, 0.8302, 0.0024], ["Ga", 0.9944, 0.9986, 0.0013], ["Ga", 0.1603, 0.3299, 0.0016], ["Ga", 0.3286, 0.6653, 0.0001], ["Ga", 0.3271, 0.164, 0.001], ["Ga", 0.4988, 0.4997, 0.0014], ["Ga", 0.6635, 0.8304, 0.0031], ["Ga", 0.493, 0.0002, 0.9979], ["Ga", 0.6643, 0.3325, 0.9992], ["Ga", 0.8395, 0.6746, 0.9971], ["Ga", 0.829, 0.1629, 0.9996], ["N", 0.1647, 0.6634, 0.0149], ["N", 0.33, 0.9997, 0.0151], ["N", 0.1618, 0.1657, 0.0146], ["N", 0.3303, 0.4996, 0.0141], ["N", 0.4941, 0.8327, 0.013], ["N", 0.4965, 0.3312, 0.0133], ["N", 0.6685, 0.6635, 0.0137], ["N", 0.8289, 0.9993, 0.0158], ["N", 0.6624, 0.1648, 0.0128], ["N", 0.8307, 0.5021, 0.0123], ["N", 0.0008, 0.8344, 0.0146], ["N", 0.9944, 0.3341, 0.0128], ["Ga", 0.1663, 0.6657, 0.057], ["Ga", 0.3334, 1.0, 0.0569], ["Ga", 0.166, 0.1661, 0.057], ["Ga", 0.333, 0.5004, 0.0568], ["Ga", 0.4986, 0.8338, 0.0563], ["Ga", 0.4999, 0.3328, 0.0564], ["Ga", 0.6681, 0.666, 0.0565], ["Ga", 0.8334, 0.0007, 0.0573], ["Ga", 0.666, 0.1661, 0.0558], ["Ga", 0.8333, 0.5009, 0.0555], ["Ga", 0.9996, 0.833, 0.0567], ["Ga", 0.9986, 0.3337, 0.0561], ["N", 0.0, 0.5, 0.0705], ["N", 0.1667, 0.8333, 0.0705], ["N", 0.0, 0.0, 0.0705], ["N", 0.1667, 0.3333, 0.0705], ["N", 0.3333, 0.6667, 0.0705], ["N", 0.3333, 0.1667, 0.0705], ["N", 0.5, 0.5, 0.0705], ["N", 0.6667, 0.8333, 0.0705], ["N", 0.5, 0.0, 0.0705], ["N", 0.6667, 0.3333, 0.0705], ["N", 0.8333, 0.6667, 0.0705], ["N", 0.8333, 0.1667, 0.0705], ["Ga", 0.0, 0.5, 0.1132], ["Ga", 0.1667, 0.8333, 0.1132], ["Ga", 0.0, 0.0, 0.1132], ["Ga", 0.1667, 0.3333, 0.1132], ["Ga", 0.3333, 0.6667, 0.1132], ["Ga", 0.3333, 0.1667, 0.1132], ["Ga", 0.5, 0.5, 0.1132], ["Ga", 0.6667, 0.8333, 0.1132], ["Ga", 0.5, 0.0, 0.1132], ["Ga", 0.6667, 0.3333, 0.1132], ["Ga", 0.8333, 0.6667, 0.1132], ["Ga", 0.8333, 0.1667, 0.1132], ["N", 0.1667, 0.6667, 0.1271], ["N", 0.3333, 1.0, 0.1271], ["N", 0.1667, 0.1667, 0.1271], ["N", 0.3333, 0.5, 0.1271], ["N", 0.5, 0.8333, 0.1271], ["N", 0.5, 0.3333, 0.1271], ["N", 0.6667, 0.6667, 0.1271], ["N", 0.8333, 1.0, 0.1271], ["N", 0.6667, 0.1667, 0.1271], ["N", 0.8333, 0.5, 0.1271], ["N", 0.0, 0.8333, 0.1271], ["N", 1.0, 0.3333, 0.1271], ["Ga", 0.1667, 0.6667, 0.1698], ["Ga", 0.3333, 1.0, 0.1698], ["Ga", 0.1667, 0.1667, 0.1698], ["Ga", 0.3333, 0.5, 0.1698], ["Ga", 0.5, 0.8333, 0.1698], ["Ga", 0.5, 0.3333, 0.1698], ["Ga", 0.6667, 0.6667, 0.1698], ["Ga", 0.8333, 1.0, 0.1698], ["Ga", 0.6667, 0.1667, 0.1698], ["Ga", 0.8333, 0.5, 0.1698], ["Ga", 0.0, 0.8333, 0.1698], ["Ga", 1.0, 0.3333, 0.1698], ["N", 0.0, 0.5, 0.1837], ["N", 0.1667, 0.8333, 0.1837], ["N", 0.0, 0.0, 0.1837], ["N", 0.1667, 0.3333, 0.1837], ["N", 0.3333, 0.6667, 0.1837], ["N", 0.3333, 0.1667, 0.1837], ["N", 0.5, 0.5, 0.1837], ["N", 0.6667, 0.8333, 0.1837], ["N", 0.5, 0.0, 0.1837], ["N", 0.6667, 0.3333, 0.1837], ["N", 0.8333, 0.6667, 0.1837], ["N", 0.8333, 0.1667, 0.1837], ["Ga", 0.0, 0.5, 0.2263], ["Ga", 0.1667, 0.8333, 0.2263], ["Ga", 0.0, 0.0, 0.2263], ["Ga", 0.1667, 0.3333, 0.2263], ["Ga", 0.3333, 0.6667, 0.2263], ["Ga", 0.3333, 0.1667, 0.2263], ["Ga", 0.5, 0.5, 0.2263], ["Ga", 0.6667, 0.8333, 0.2263], ["Ga", 0.5, 0.0, 0.2263], ["Ga", 0.6667, 0.3333, 0.2263], ["Ga", 0.8333, 0.6667, 0.2263], ["Ga", 0.8333, 0.1667, 0.2263], ["N", 0.1667, 0.6667, 0.2403], ["N", 0.3333, 1.0, 0.2403], ["N", 0.1667, 0.1667, 0.2403], ["N", 0.3333, 0.5, 0.2403], ["N", 0.5, 0.8333, 0.2403], ["N", 0.5, 0.3333, 0.2403], ["N", 0.6667, 0.6667, 0.2403], ["N", 0.8333, 1.0, 0.2403], ["N", 0.6667, 0.1667, 0.2403], ["N", 0.8333, 0.5, 0.2403], ["N", 0.0, 0.8333, 0.2403], ["N", 1.0, 0.3333, 0.2403], ["H", 0.3333, 1.0, 0.2625], ["H", 0.1667, 0.1667, 0.2625], ["H", 0.3333, 0.5, 0.2625], ["H", 0.5, 0.8333, 0.2625], ["H", 0.6667, 0.6667, 0.2625], ["H", 0.6667, 0.1667, 0.2625], ["H", 0.8333, 0.5, 0.2625], ["H", 0.0, 0.8333, 0.2625], ["H", 1.0, 0.3333, 0.2625], ["O", 0.9099, 0.0588, 0.7033], ["Be", 0.3719, 0.7238, 0.6758], ["Ta", 0.7888, 0.0171, 0.6704], ["O", 0.8208, 0.4695, 0.8011], ["O", 0.2229, 0.5343, 0.8677], ["O", 0.0303, 0.0355, 0.8656], ["O", 0.2822, 0.0985, 0.8389], ["O", 0.2341, 0.3062, 0.8459], ["O", 0.9485, 0.4808, 0.6533], ["O", 0.8723, 0.9019, 0.9135], ["O", 0.0949, 0.4611, 0.7549], ["O", 0.6887, 0.2169, 0.8981], ["O", 0.8077, 0.6349, 0.7516], ["O", 0.3272, 0.4623, 0.7272], ["O", 0.3025, 0.4453, 0.7895], ["O", 0.2047, 0.9796, 0.6996], ["O", 0.6644, 0.3359, 0.959], ["O", 0.6645, 0.8167, 0.9634], ["Be", 0.012, 0.9603, 0.8956], ["O", 0.1839, 0.1855, 0.6922], ["Be", 0.1654, 0.6681, 0.9459], ["O", 0.6721, 0.623, 0.6987], ["O", 0.5322, 0.3012, 0.7998], ["O", 0.2121, 0.3456, 0.6484], ["Ta", 0.8838, 0.7973, 0.7826], ["O", 0.5239, 0.3612, 0.6934], ["Be", 0.3383, 0.4978, 0.6547], ["Ta", 0.6467, 0.1576, 0.7255], ["Be", 0.217, 0.8426, 0.6889], ["O", 0.4607, 0.6881, 0.6965], ["O", 0.8505, 0.1963, 0.6522], ["O", 0.9917, 0.0652, 0.6505], ["Ta", 0.5269, 0.6141, 0.7238], ["Ta", 0.2155, 0.5619, 0.7892], ["Be", 0.8384, 0.6752, 0.7146], ["O", 0.8204, 0.191, 0.743], ["Ta", 0.687, 0.4519, 0.7761], ["Ta", 0.1848, 0.6755, 0.8711], ["O", 0.1657, 0.7153, 0.7879], ["O", 0.943, 0.1665, 0.8243], ["O", 0.1691, 0.6946, 0.9113], ["Be", 0.9223, 0.5982, 0.9438], ["O", 0.8264, 0.1318, 0.9601], ["O", 0.6925, 0.6211, 0.8017], ["O", 0.5073, 0.9742, 0.746], ["Be", 0.2548, 0.3239, 0.8127], ["O", 0.6501, 0.3215, 0.6465], ["O", 0.5874, 0.9951, 0.6481], ["Ta", 0.3707, 0.1207, 0.8041], ["O", 0.7793, 0.7895, 0.8571], ["O", 0.4922, 0.1062, 0.6965], ["O", 0.7778, 0.0731, 0.871], ["O", 0.3414, 0.1589, 0.6504], ["Be", 0.177, 0.1441, 0.8515], ["O", 0.4463, 0.99, 0.8033], ["Be", 0.5083, 0.9841, 0.6777], ["O", 0.17, 0.3343, 0.9607], ["O", 0.0202, 0.3527, 0.6949], ["Ta", 0.6844, 0.3623, 0.9191], ["O", 0.0802, 0.4434, 0.8139], ["Ta", 0.3156, 0.4804, 0.9426], ["Ta", 0.2875, 0.8462, 0.7574], ["Be", 0.7438, 0.1969, 0.8626], ["O", 0.3627, 0.6882, 0.8173], ["O", 0.8426, 0.9139, 0.803], ["O", 0.4518, 0.0034, 0.9594], ["Ta", 0.7833, 0.9649, 0.9407], ["O", 0.4858, 0.5229, 0.861], ["O", 0.1907, 0.779, 0.7243], ["Be", 0.9562, 0.3114, 0.8283], ["O", 0.0202, 0.6114, 0.8474], ["O", 0.9561, 0.9741, 0.9627], ["O", 0.9249, 0.8303, 0.7034], ["O", 0.6603, 0.0149, 0.6984], ["Be", 0.4655, 0.4464, 0.8904], ["O", 0.7606, 0.3074, 0.6952], ["Be", 0.8611, 0.4754, 0.8381], ["O", 0.9988, 0.786, 0.8087], ["Ta", 0.0479, 0.0024, 0.716], ["O", 0.3541, 0.204, 0.7346], ["O", 0.2941, 0.6331, 0.9574], ["O", 0.2681, 0.9971, 0.772], ["Ta", 0.2872, 0.9884, 0.9402], ["O", 0.8471, 0.3279, 0.846], ["O", 0.7453, 0.5091, 0.8535], ["Be", 0.6533, 0.6582, 0.6626], ["O", 0.4698, 0.4997, 0.9609], ["Be", 0.2929, 0.4436, 0.8651], ["O", 0.1111, 0.2101, 0.7439], ["O", 0.3271, 0.433, 0.9034], ["Be", 0.9917, 0.623, 0.67], ["O", 0.3952, 0.0373, 0.9051], ["O", 0.5672, 0.0767, 0.8538], ["O", 0.1103, 0.7672, 0.6589], ["Be", 0.9018, 0.3397, 0.673], ["O", 0.6154, 0.7731, 0.7468], ["O", 0.6534, 0.3019, 0.7491], ["Ta", 0.7053, 0.4411, 0.6776], ["O", 0.7556, 0.6035, 0.6493], ["O", 0.8495, 0.5236, 0.9154], ["Be", 0.123, 0.2027, 0.6634], ["Be", 0.5202, 0.8364, 0.751], ["O", 0.017, 0.5492, 0.9592], ["O", 0.5247, 0.4714, 0.755], ["Be", 0.9609, 0.864, 0.9409], ["Ta", 0.8442, 0.9959, 0.8431], ["O", 0.0061, 0.9315, 0.7548], ["O", 0.4966, 0.5422, 0.6498], ["O", 0.2441, 0.8234, 0.8417], ["O", 0.709, 0.8294, 0.6529], ["O", 0.186, 0.8155, 0.962], ["Ta", 0.4586, 0.8728, 0.8319], ["O", 0.6296, 0.9478, 0.9184], ["O", 0.5432, 0.3882, 0.9055], ["O", 0.8852, 0.5828, 0.6962], ["O", 0.4186, 0.8239, 0.8752], ["O", 0.3073, 0.6198, 0.6503], ["Ta", 0.359, 0.1742, 0.6903], ["Ta", 0.0102, 0.2996, 0.7327], ["Ta", 0.6691, 0.6132, 0.843], ["O", 0.2959, 0.1348, 0.9611], ["O", 0.1053, 0.9348, 0.9195], ["O", 0.6366, 0.8981, 0.83], ["O", 0.3699, 0.7236, 0.7606], ["O", 0.89, 0.7078, 0.9574], ["Ta", 0.3224, 0.3292, 0.7544], ["Be", 0.1023, 0.7388, 0.8213], ["O", 0.3606, 0.854, 0.6797], ["Ta", 0.5403, 0.0078, 0.8923], ["O", 0.2629, 0.2152, 0.7918]]}, "structure_after_r2scan": {"lattice_angstrom": [[9.567, 5.524, 0.0], [-9.567, 5.524, 0.0], [0.0, 0.0, 45.898]], "sites_fractional": [["Ga", 0.9962, 0.4971, 0.6129], ["Ga", 0.1616, 0.8238, 0.6185], ["Ga", 0.0003, 0.0057, 0.6125], ["Ga", 0.1725, 0.3341, 0.609], ["Ga", 0.3302, 0.663, 0.6112], ["Ga", 0.3369, 0.1646, 0.6105], ["Ga", 0.5031, 0.5033, 0.6103], ["Ga", 0.667, 0.8315, 0.6114], ["Ga", 0.5118, 0.9987, 0.6129], ["Ga", 0.6662, 0.3332, 0.6072], ["Ga", 0.8279, 0.6607, 0.6112], ["Ga", 0.8339, 0.1732, 0.6106], ["N", 0.1627, 0.6648, 0.5992], ["N", 0.3341, 0.9907, 0.6009], ["N", 0.1692, 0.1638, 0.5967], ["N", 0.3358, 0.5014, 0.5957], ["N", 0.4991, 0.8273, 0.5976], ["N", 0.4984, 0.3346, 0.5963], ["N", 0.6688, 0.6691, 0.5962], ["N", 0.8314, 0.0025, 0.598], ["N", 0.668, 0.167, 0.5957], ["N", 0.8359, 0.501, 0.5961], ["N", 0.0, 0.8339, 0.6012], ["N", 0.0037, 0.3358, 0.5977], ["Ga", 0.1658, 0.6669, 0.556], ["Ga", 0.3329, 0.9968, 0.5566], ["Ga", 0.167, 0.166, 0.5546], ["Ga", 0.3341, 0.5008, 0.5542], ["Ga", 0.4999, 0.8323, 0.5551], ["Ga", 0.499, 0.3338, 0.5542], ["Ga", 0.6669, 0.6672, 0.5544], ["Ga", 0.8329, 0.0002, 0.5551], ["Ga", 0.6665, 0.1658, 0.554], ["Ga", 0.8346, 0.5008, 0.5543], ["Ga", 0.001, 0.8337, 0.5566], ["Ga", 0.0005, 0.3344, 0.5549], ["N", 0.0, 0.5, 0.5408], ["N", 0.1667, 0.8333, 0.5408], ["N", 0.0, 0.0, 0.5408], ["N", 0.1667, 0.3333, 0.5408], ["N", 0.3333, 0.6667, 0.5408], ["N", 0.3333, 0.1667, 0.5408], ["N", 0.5, 0.5, 0.5408], ["N", 0.6667, 0.8333, 0.5408], ["N", 0.5, 0.0, 0.5408], ["N", 0.6667, 0.3333, 0.5408], ["N", 0.8333, 0.6667, 0.5408], ["N", 0.8333, 0.1667, 0.5408], ["Ga", 0.0, 0.5, 0.4981], ["Ga", 0.1667, 0.8333, 0.4981], ["Ga", 0.0, 0.0, 0.4981], ["Ga", 0.1667, 0.3333, 0.4981], ["Ga", 0.3333, 0.6667, 0.4981], ["Ga", 0.3333, 0.1667, 0.4981], ["Ga", 0.5, 0.5, 0.4981], ["Ga", 0.6667, 0.8333, 0.4981], ["Ga", 0.5, 0.0, 0.4981], ["Ga", 0.6667, 0.3333, 0.4981], ["Ga", 0.8333, 0.6667, 0.4981], ["Ga", 0.8333, 0.1667, 0.4981], ["N", 0.1667, 0.6667, 0.4842], ["N", 0.3333, 1.0, 0.4842], ["N", 0.1667, 0.1667, 0.4842], ["N", 0.3333, 0.5, 0.4842], ["N", 0.5, 0.8333, 0.4842], ["N", 0.5, 0.3333, 0.4842], ["N", 0.6667, 0.6667, 0.4842], ["N", 0.8333, 1.0, 0.4842], ["N", 0.6667, 0.1667, 0.4842], ["N", 0.8333, 0.5, 0.4842], ["N", 0.0, 0.8333, 0.4842], ["N", 1.0, 0.3333, 0.4842], ["Ga", 0.1667, 0.6667, 0.4415], ["Ga", 0.3333, 1.0, 0.4415], ["Ga", 0.1667, 0.1667, 0.4415], ["Ga", 0.3333, 0.5, 0.4415], ["Ga", 0.5, 0.8333, 0.4415], ["Ga", 0.5, 0.3333, 0.4415], ["Ga", 0.6667, 0.6667, 0.4415], ["Ga", 0.8333, 1.0, 0.4415], ["Ga", 0.6667, 0.1667, 0.4415], ["Ga", 0.8333, 0.5, 0.4415], ["Ga", 0.0, 0.8333, 0.4415], ["Ga", 1.0, 0.3333, 0.4415], ["N", 0.0, 0.5, 0.4276], ["N", 0.1667, 0.8333, 0.4276], ["N", 0.0, 0.0, 0.4276], ["N", 0.1667, 0.3333, 0.4276], ["N", 0.3333, 0.6667, 0.4276], ["N", 0.3333, 0.1667, 0.4276], ["N", 0.5, 0.5, 0.4276], ["N", 0.6667, 0.8333, 0.4276], ["N", 0.5, 0.0, 0.4276], ["N", 0.6667, 0.3333, 0.4276], ["N", 0.8333, 0.6667, 0.4276], ["N", 0.8333, 0.1667, 0.4276], ["Ga", 0.0, 0.5, 0.385], ["Ga", 0.1667, 0.8333, 0.385], ["Ga", 0.0, 0.0, 0.385], ["Ga", 0.1667, 0.3333, 0.385], ["Ga", 0.3333, 0.6667, 0.385], ["Ga", 0.3333, 0.1667, 0.385], ["Ga", 0.5, 0.5, 0.385], ["Ga", 0.6667, 0.8333, 0.385], ["Ga", 0.5, 0.0, 0.385], ["Ga", 0.6667, 0.3333, 0.385], ["Ga", 0.8333, 0.6667, 0.385], ["Ga", 0.8333, 0.1667, 0.385], ["N", 0.1667, 0.6667, 0.371], ["N", 0.3333, 1.0, 0.371], ["N", 0.1667, 0.1667, 0.371], ["N", 0.3333, 0.5, 0.371], ["N", 0.5, 0.8333, 0.371], ["N", 0.5, 0.3333, 0.371], ["N", 0.6667, 0.6667, 0.371], ["N", 0.8333, 1.0, 0.371], ["N", 0.6667, 0.1667, 0.371], ["N", 0.8333, 0.5, 0.371], ["N", 0.0, 0.8333, 0.371], ["N", 1.0, 0.3333, 0.371], ["H", 0.3333, 1.0, 0.3488], ["H", 0.1667, 0.1667, 0.3488], ["H", 0.3333, 0.5, 0.3488], ["H", 0.5, 0.8333, 0.3488], ["H", 0.6667, 0.6667, 0.3488], ["H", 0.6667, 0.1667, 0.3488], ["H", 0.8333, 0.5, 0.3488], ["H", 0.0, 0.8333, 0.3488], ["H", 1.0, 0.3333, 0.3488], ["Ga", 0.0007, 0.5049, 0.998], ["Ga", 0.168, 0.8317, 0.0021], ["Ga", 0.9967, 0.9997, 0.0012], ["Ga", 0.1629, 0.3311, 0.001], ["Ga", 0.3305, 0.6663, 0.9999], ["Ga", 0.3292, 0.1648, 0.0006], ["Ga", 0.501, 0.5011, 0.001], ["Ga", 0.6658, 0.832, 0.0026], ["Ga", 0.4955, 0.0014, 0.998], ["Ga", 0.6666, 0.3338, 0.9988], ["Ga", 0.8418, 0.676, 0.9969], ["Ga", 0.8314, 0.1643, 0.9993], ["N", 0.1668, 0.6647, 0.0148], ["N", 0.3321, 0.001, 0.015], ["N", 0.1642, 0.1671, 0.0143], ["N", 0.3324, 0.5006, 0.014], ["N", 0.4964, 0.8336, 0.0129], ["N", 0.4987, 0.3324, 0.013], ["N", 0.6705, 0.6651, 0.0135], ["N", 0.831, 0.0004, 0.0156], ["N", 0.6649, 0.1664, 0.0127], ["N", 0.833, 0.5035, 0.0122], ["N", 0.0031, 0.8355, 0.0145], ["N", 0.9972, 0.3356, 0.0125], ["Ga", 0.1665, 0.6659, 0.0569], ["Ga", 0.3335, 0.0001, 0.0568], ["Ga", 0.1663, 0.1664, 0.0568], ["Ga", 0.3331, 0.5004, 0.0567], ["Ga", 0.4989, 0.8338, 0.0561], ["Ga", 0.5001, 0.3329, 0.0562], ["Ga", 0.6683, 0.6662, 0.0564], ["Ga", 0.8334, 0.0007, 0.0572], ["Ga", 0.6662, 0.1663, 0.0557], ["Ga", 0.8335, 0.5011, 0.0553], ["Ga", 0.9999, 0.8332, 0.0566], ["Ga", 0.9991, 0.3339, 0.0559], ["N", 0.0, 0.5, 0.0705], ["N", 0.1667, 0.8333, 0.0705], ["N", 0.0, 0.0, 0.0705], ["N", 0.1667, 0.3333, 0.0705], ["N", 0.3333, 0.6667, 0.0705], ["N", 0.3333, 0.1667, 0.0705], ["N", 0.5, 0.5, 0.0705], ["N", 0.6667, 0.8333, 0.0705], ["N", 0.5, 0.0, 0.0705], ["N", 0.6667, 0.3333, 0.0705], ["N", 0.8333, 0.6667, 0.0705], ["N", 0.8333, 0.1667, 0.0705], ["Ga", 0.0, 0.5, 0.1132], ["Ga", 0.1667, 0.8333, 0.1132], ["Ga", 0.0, 0.0, 0.1132], ["Ga", 0.1667, 0.3333, 0.1132], ["Ga", 0.3333, 0.6667, 0.1132], ["Ga", 0.3333, 0.1667, 0.1132], ["Ga", 0.5, 0.5, 0.1132], ["Ga", 0.6667, 0.8333, 0.1132], ["Ga", 0.5, 0.0, 0.1132], ["Ga", 0.6667, 0.3333, 0.1132], ["Ga", 0.8333, 0.6667, 0.1132], ["Ga", 0.8333, 0.1667, 0.1132], ["N", 0.1667, 0.6667, 0.1271], ["N", 0.3333, 1.0, 0.1271], ["N", 0.1667, 0.1667, 0.1271], ["N", 0.3333, 0.5, 0.1271], ["N", 0.5, 0.8333, 0.1271], ["N", 0.5, 0.3333, 0.1271], ["N", 0.6667, 0.6667, 0.1271], ["N", 0.8333, 1.0, 0.1271], ["N", 0.6667, 0.1667, 0.1271], ["N", 0.8333, 0.5, 0.1271], ["N", 0.0, 0.8333, 0.1271], ["N", 1.0, 0.3333, 0.1271], ["Ga", 0.1667, 0.6667, 0.1698], ["Ga", 0.3333, 1.0, 0.1698], ["Ga", 0.1667, 0.1667, 0.1698], ["Ga", 0.3333, 0.5, 0.1698], ["Ga", 0.5, 0.8333, 0.1698], ["Ga", 0.5, 0.3333, 0.1698], ["Ga", 0.6667, 0.6667, 0.1698], ["Ga", 0.8333, 1.0, 0.1698], ["Ga", 0.6667, 0.1667, 0.1698], ["Ga", 0.8333, 0.5, 0.1698], ["Ga", 0.0, 0.8333, 0.1698], ["Ga", 1.0, 0.3333, 0.1698], ["N", 0.0, 0.5, 0.1837], ["N", 0.1667, 0.8333, 0.1837], ["N", 0.0, 0.0, 0.1837], ["N", 0.1667, 0.3333, 0.1837], ["N", 0.3333, 0.6667, 0.1837], ["N", 0.3333, 0.1667, 0.1837], ["N", 0.5, 0.5, 0.1837], ["N", 0.6667, 0.8333, 0.1837], ["N", 0.5, 0.0, 0.1837], ["N", 0.6667, 0.3333, 0.1837], ["N", 0.8333, 0.6667, 0.1837], ["N", 0.8333, 0.1667, 0.1837], ["Ga", 0.0, 0.5, 0.2263], ["Ga", 0.1667, 0.8333, 0.2263], ["Ga", 0.0, 0.0, 0.2263], ["Ga", 0.1667, 0.3333, 0.2263], ["Ga", 0.3333, 0.6667, 0.2263], ["Ga", 0.3333, 0.1667, 0.2263], ["Ga", 0.5, 0.5, 0.2263], ["Ga", 0.6667, 0.8333, 0.2263], ["Ga", 0.5, 0.0, 0.2263], ["Ga", 0.6667, 0.3333, 0.2263], ["Ga", 0.8333, 0.6667, 0.2263], ["Ga", 0.8333, 0.1667, 0.2263], ["N", 0.1667, 0.6667, 0.2403], ["N", 0.3333, 1.0, 0.2403], ["N", 0.1667, 0.1667, 0.2403], ["N", 0.3333, 0.5, 0.2403], ["N", 0.5, 0.8333, 0.2403], ["N", 0.5, 0.3333, 0.2403], ["N", 0.6667, 0.6667, 0.2403], ["N", 0.8333, 1.0, 0.2403], ["N", 0.6667, 0.1667, 0.2403], ["N", 0.8333, 0.5, 0.2403], ["N", 0.0, 0.8333, 0.2403], ["N", 1.0, 0.3333, 0.2403], ["H", 0.3333, 1.0, 0.2625], ["H", 0.1667, 0.1667, 0.2625], ["H", 0.3333, 0.5, 0.2625], ["H", 0.5, 0.8333, 0.2625], ["H", 0.6667, 0.6667, 0.2625], ["H", 0.6667, 0.1667, 0.2625], ["H", 0.8333, 0.5, 0.2625], ["H", 0.0, 0.8333, 0.2625], ["H", 1.0, 0.3333, 0.2625], ["O", 0.921, 0.0638, 0.7031], ["Be", 0.3823, 0.7294, 0.6759], ["Ta", 0.7998, 0.0198, 0.67], ["O", 0.8312, 0.4741, 0.8008], ["O", 0.2296, 0.5378, 0.8675], ["O", 0.0399, 0.0403, 0.8655], ["O", 0.2921, 0.1043, 0.839], ["O", 0.2416, 0.3107, 0.8454], ["O", 0.9556, 0.4842, 0.6532], ["O", 0.8791, 0.9068, 0.9131], ["O", 0.1092, 0.4715, 0.754], ["O", 0.6951, 0.2223, 0.8971], ["O", 0.8194, 0.6411, 0.7514], ["O", 0.3414, 0.4685, 0.7266], ["O", 0.3147, 0.4514, 0.7894], ["O", 0.216, 0.9843, 0.6993], ["O", 0.6703, 0.3378, 0.9586], ["O", 0.6691, 0.8203, 0.9629], ["Be", 0.0192, 0.9636, 0.8955], ["O", 0.1934, 0.1892, 0.6919], ["Be", 0.1706, 0.6712, 0.9457], ["O", 0.6824, 0.6297, 0.6987], ["O", 0.543, 0.3039, 0.7989], ["O", 0.2183, 0.3485, 0.6482], ["Ta", 0.8935, 0.8024, 0.7825], ["O", 0.5356, 0.3667, 0.6929], ["Be", 0.3448, 0.5004, 0.6548], ["Ta", 0.6599, 0.163, 0.7251], ["Be", 0.2292, 0.8485, 0.6893], ["O", 0.474, 0.6983, 0.6966], ["O", 0.8585, 0.1984, 0.6521], ["O", 0.9998, 0.0671, 0.6505], ["Ta", 0.5391, 0.6234, 0.7239], ["Ta", 0.2256, 0.5667, 0.7891], ["Be", 0.8479, 0.6798, 0.7143], ["O", 0.8351, 0.2001, 0.7425], ["Ta", 0.6987, 0.4573, 0.7754], ["Ta", 0.1934, 0.68, 0.8708], ["O", 0.1777, 0.7205, 0.7878], ["O", 0.9511, 0.1699, 0.8244], ["O", 0.1763, 0.6986, 0.9112], ["Be", 0.9273, 0.6025, 0.9436], ["O", 0.8309, 0.1354, 0.9599], ["O", 0.7035, 0.6264, 0.8017], ["O", 0.5232, 0.9818, 0.746], ["Be", 0.2671, 0.33, 0.8122], ["O", 0.6595, 0.3247, 0.6462], ["O", 0.5958, 0.9979, 0.6476], ["Ta", 0.3806, 0.1254, 0.8042], ["O", 0.7883, 0.7935, 0.8571], ["O", 0.5039, 0.1119, 0.6964], ["O", 0.7848, 0.078, 0.8709], ["O", 0.3519, 0.1653, 0.6501], ["Be", 0.1859, 0.149, 0.8512], ["O", 0.4513, 0.9883, 0.8021], ["Be", 0.5209, 0.9899, 0.6776], ["O", 0.1763, 0.3369, 0.9602], ["O", 0.0315, 0.3568, 0.6941], ["Ta", 0.6911, 0.3665, 0.9187], ["O", 0.0886, 0.4453, 0.8131], ["Ta", 0.3205, 0.484, 0.942], ["Ta", 0.3034, 0.855, 0.758], ["Be", 0.7538, 0.2019, 0.8624], ["O", 0.3712, 0.6902, 0.8178], ["O", 0.8528, 0.9185, 0.8032], ["O", 0.4559, 0.0039, 0.9595], ["Ta", 0.7893, 0.969, 0.9404], ["O", 0.4941, 0.5264, 0.8606], ["O", 0.2075, 0.7874, 0.7247], ["Be", 0.9656, 0.3157, 0.828], ["O", 0.0301, 0.6152, 0.8466], ["O", 0.962, 0.9783, 0.9625], ["O", 0.9365, 0.8344, 0.7027], ["O", 0.6726, 0.0216, 0.6981], ["Be", 0.4726, 0.4509, 0.8901], ["O", 0.7722, 0.3108, 0.6945], ["Be", 0.8705, 0.4797, 0.8374], ["O", 0.0111, 0.792, 0.8079], ["Ta", 0.0582, 0.0057, 0.7156], ["O", 0.3656, 0.211, 0.734], ["O", 0.2978, 0.6354, 0.9575], ["O", 0.2791, 0.0044, 0.7715], ["Ta", 0.2935, 0.9902, 0.9399], ["O", 0.856, 0.3321, 0.8454], ["O", 0.7558, 0.5143, 0.8532], ["Be", 0.6599, 0.6595, 0.6627], ["O", 0.4741, 0.5041, 0.9606], ["Be", 0.2998, 0.4475, 0.8647], ["O", 0.1252, 0.2198, 0.7436], ["O", 0.3341, 0.4365, 0.903], ["Be", 0.0018, 0.6268, 0.6701], ["O", 0.4023, 0.0396, 0.905], ["O", 0.5732, 0.0801, 0.8529], ["O", 0.1196, 0.7708, 0.659], ["Be", 0.9117, 0.3431, 0.6727], ["O", 0.632, 0.783, 0.7469], ["O", 0.6684, 0.3121, 0.748], ["Ta", 0.7165, 0.4446, 0.6772], ["O", 0.7632, 0.6064, 0.6492], ["O", 0.8548, 0.5286, 0.9151], ["Be", 0.1311, 0.206, 0.6634], ["Be", 0.5352, 0.8439, 0.7515], ["O", 0.0212, 0.5524, 0.9589], ["O", 0.5368, 0.4785, 0.755], ["Be", 0.9665, 0.8683, 0.9407], ["Ta", 0.8527, 0.0, 0.843], ["O", 0.0137, 0.9379, 0.7545], ["O", 0.5028, 0.5446, 0.6498], ["O", 0.2536, 0.8287, 0.8415], ["O", 0.7164, 0.8314, 0.6527], ["O", 0.1906, 0.8175, 0.9618], ["Ta", 0.4673, 0.8762, 0.8314], ["O", 0.6363, 0.952, 0.918], ["O", 0.5507, 0.3931, 0.9053], ["O", 0.8948, 0.5873, 0.6962], ["O", 0.428, 0.8273, 0.8748], ["O", 0.316, 0.624, 0.6507], ["Ta", 0.3698, 0.1798, 0.6901], ["Ta", 0.0247, 0.3086, 0.7321], ["Ta", 0.6785, 0.6172, 0.8429], ["O", 0.3016, 0.1368, 0.9607], ["O", 0.1103, 0.9363, 0.9193], ["O", 0.6461, 0.9031, 0.83], ["O", 0.3851, 0.7303, 0.7609], ["O", 0.8944, 0.7114, 0.9572], ["Ta", 0.3349, 0.3364, 0.7542], ["Be", 0.1132, 0.744, 0.8208], ["O", 0.3719, 0.8603, 0.6793], ["Ta", 0.5482, 0.0123, 0.8915], ["O", 0.2755, 0.2209, 0.7916]]}, "definitions": "The barrier for holes is the channel's valence edge less the insulator's, and that for electrons is the insulator's conduction edge less the channel's. By our own rule, the glass's valence edge passes over one filled level for every 20 anions, which in oxides usually puts it 0.2 to 0.7 eV under the highest, and with nitrogen can put it further. Its conduction edge passes over up to as many empty levels that are spread over fewer than ten atoms.", "run_times": ["r²SCAN and HSE06 on the channel's crystal (4 atoms): 11 s on 16 vCPUs (Intel Xeon).", "melt, quench and vibrations of the glass with PET-MAD, 6 runs (110 atoms): 1,181 to 3,179 s each on 4 vCPUs (AMD EPYC, Intel Xeon).", "r²SCAN relaxation of the glass in the DFT code, 6 runs (110 atoms): 138 to 606 s each on 16 vCPUs (AMD EPYC, Intel Xeon).", "levels of the glass in the DFT code, once with HSE06 and twice with dielectric-dependent PBE0, 6 runs (110 atoms): 315 to 373 s each on 16 vCPUs (AMD EPYC, Intel Xeon).", "melt and quench of the insulator on the channel with PET-MAD, 10 runs (298 atoms): 707 to 2,955 s each on 16 vCPUs (AMD EPYC, Intel Xeon).", "r²SCAN relaxation of the stack in the DFT code, 10 runs (388 atoms): 319 to 701 s each on 16 vCPUs (AMD EPYC, Intel Xeon)."]}